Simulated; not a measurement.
{"material": "YSb on SiGe(110)", "family": "metallic compounds on silicon and germanium", "design": {"semiconductor": "SiGe", "face": "(110)", "contact": "YSb"}, "name": "YSb on SiGe(110)", "semiconductor": "SiGe", "semiconductor_face": "(110)", "contact": "YSb", "contact_structure": "rock salt", "contact_space_group": "Fm-3m", "spin": "none, so any magnetic order is left out", "terminating_element": null, "segregated_element": null, "method": "Periodic cells of alternating semiconductor and contact, each with two interfaces and its own orientation of the contact, which takes the strain. The learned potential PET-MAD chose each cell's endings and arrangement. Our DFT code then relaxed all but the semiconductor's middle in r²SCAN (PAW, 480 eV). A barrier joins r²SCAN's Fermi level to the bulk's HSE06 band edges through the electrostatic potential in that middle, with spin–orbit coupling in the valence edge. It and the interface energy are means of the cell's two interfaces. The interface energy is against the bulk semiconductor and the strained contact, whose strain energy is the learned potential's, at the chemical potentials given, which are in the middle of any range that is left free, and against the pure element for any added atoms. That with no reservoir has each cell at the potentials that favour it least, of those that the two crystals allow. A relaxation has settled once its forces are under 0.12 eV/Å and the next step promises under 0.03 eV, or once they are under 0.35 eV/Å and two steps have gained under 0.03 eV.", "check_against_measurements": {"summary": "This method failed its comparison with measurements on such contacts. Against published barriers of 12 compound contacts on Si and Ge, half of them sputtered nitrides and most with one reading, it was 0.30 eV off (root mean square). The difference between two contacts was 0.36 eV off, which is worse than the 0.26 eV of predicting none, and had the right sign in only 7 of 18 pairs that differ by 0.2 eV or more. Three of the nitrides, including the worst miss, had an amorphous layer at the interface, which the calculation lacks, but it fails without them too. SiGe and interface energies are unchecked. So these values are this method's, and aren't known to be a real contact's.", "properties": {}}, "notes": ["every interface is clean and at 0 K; the search lets the outer 3 to 4 Å of each crystal mix, which for a reactive metal can take up most or all of the contact, as that may be only 11 Å thick", "the search is short and can miss the lowest arrangement, and the barriers have no image lowering or band bending", "the k-mesh is shifted to leave out the zone's centre, so states at a band's very edge aren't sampled; a negative barrier means that the Fermi level lies in the band, and its size is rough", "VASP supplied the band edges' small steps from the k-mesh to the true extrema, and the spin–orbit shift", "SiGe is an ordered crystal, which stands for the alloy with equal parts"], "caution": "Some of these results are doubtful; see the notes after them.", "electron_barrier_eV": 0.82, "hole_barrier_eV": 0.22, "hse06_band_gap_eV": 1.03, "interface_energy_J_per_m2": 0.83, "interface_energy_with_no_reservoir_J_per_m2": 1.43, "values_are": "means over the cells", "cells_without_a_result": 0, "barrier_standard_error_eV": 0.15, "barrier_standard_error_is": "from these cells' scatter", "chemical_potentials_against_the_elements_eV": {"Si": 0.01, "Ge": 0.01, "Y": -1.42, "Sb": -1.42}, "cells": [{"contact_face": "(111)", "contact_strains_percent": [3.1, 1.0], "area_angstrom2": 87.0, "formula": "Ge53Sb20Si52Y25", "electron_barrier_eV": 0.97, "hole_barrier_eV": 0.07, "interface_energy_J_per_m2": 0.76, "k_mesh": [4, 2, 1], "largest_force_eV_per_angstrom": 0.046, "relaxation_settled": true, "thickest_mixed_layer_angstrom": 0.0, "contact_atoms": 45, "contact_atoms_over_3.6_angstrom_from_the_semiconductors": 35, "structure_from_the_learned_potential": {"lattice_angstrom": [[-7.841, 0.0, 0.0], [-3.921, -11.089, 0.0], [-2.689, 0.163, 42.291]], "species": ["Sb", "Sb", "Sb", "Sb", "Sb", "Y", "Y", "Y", "Y", "Y", "Si", "Si", "Ge", "Si", "Si", "Ge", "Ge", "Ge", "Ge", "Ge", "Ge", "Si", "Si", "Ge", "Si", "Si", "Si", "Si", "Si", "Si", "Ge", "Ge", "Ge", "Ge", "Si", "Si", "Si", "Si", "Ge", "Ge", "Ge", "Ge", "Si", "Si", "Si", "Si", "Ge", "Ge", "Ge", "Ge", "Si", "Si", "Si", "Si", "Ge", "Ge", "Ge", "Ge", "Si", "Si", "Si", "Si", "Ge", "Ge", "Ge", "Ge", "Si", "Si", "Si", "Si", "Ge", "Ge", "Ge", "Ge", "Si", "Si", "Si", "Si", "Ge", "Ge", "Ge", "Ge", "Si", "Si", "Si", "Si", "Ge", "Ge", "Ge", "Ge", "Ge", "Si", "Ge", "Ge", "Ge", "Si", "Si", "Si", "Si", "Ge", "Si", "Si", "Si", "Ge", "Ge", "Ge", "Ge", "Si", "Ge", "Ge", "Ge", "Si", "Si", "Si", "Ge", "Y", "Y", "Y", "Y", "Y", "Sb", "Sb", "Sb", "Sb", "Sb", "Y", "Y", "Y", "Y", "Y", "Sb", "Sb", "Sb", "Sb", "Sb", "Y", "Y", "Y", "Y", "Y", "Sb", "Sb", "Sb", "Sb", "Sb", "Y", "Y", "Y", "Y", "Y"], "cartesian_positions_angstrom": [[-2.492, -3.683, -15.989], [-6.608, -5.864, -15.773], [-6.453, -10.383, -15.758], [-6.611, -1.362, -15.72], [-10.532, -7.991, -15.758], [-3.918, -1.647, -14.332], [-4.022, -5.588, -14.246], [-7.872, -8.238, -14.144], [-7.88, -3.601, -13.92], [-3.996, -9.942, -13.708], [-5.763, -2.835, -11.975], [-5.878, -8.33, -11.907], [-7.832, -1.315, -11.937], [-2.031, -2.793, -11.891], [-9.79, -8.462, -11.856], [-7.892, -6.734, -11.846], [-3.86, -6.954, -11.784], [-3.908, -1.17, -11.685], [-5.845, -4.144, -9.91], [-5.87, -9.679, -9.87], [-1.987, -4.135, -9.864], [-7.841, -0.041, -9.874], [-7.846, -5.507, -9.822], [-9.801, -9.707, -9.8], [-3.912, -5.59, -9.826], [-3.913, 0.031, -9.69], [-5.878, -2.79, -7.898], [-5.865, -8.32, -7.879], [-1.959, -2.793, -7.865], [-9.81, -8.315, -7.85], [-7.843, -1.394, -7.878], [-7.834, -6.929, -7.868], [-3.918, -6.914, -7.829], [-3.913, -1.405, -7.79], [-7.836, -5.554, -5.893], [-3.924, -5.536, -5.874], [-3.92, 0.007, -5.863], [0.001, -0.01, -5.901], [-9.802, -9.699, -5.884], [-5.874, -9.696, -5.898], [-5.884, -4.149, -5.902], [-1.952, -4.161, -5.886], [-5.881, -2.772, -3.921], [-1.96, -2.772, -3.921], [-5.881, -8.317, -3.921], [-9.802, -8.317, -3.921], [-7.841, -6.931, -3.921], [-3.921, -6.931, -3.921], [-3.921, -1.386, -3.921], [-7.841, -1.386, -3.921], [-3.921, 0.0, -1.96], [0.0, 0.0, -1.96], [-3.921, -5.545, -1.96], [-7.841, -5.545, -1.96], [-5.881, -4.158, -1.96], [-1.96, -4.158, -1.96], [-5.881, -9.703, -1.96], [-9.802, -9.703, -1.96], [-5.881, -8.317, 0.0], [-9.802, -8.317, 0.0], [-1.96, -2.772, 0.0], [-5.881, -2.772, 0.0], [-3.921, -1.386, 0.0], [-7.841, -1.386, 0.0], [-3.921, -6.931, 0.0], [-7.841, -6.931, 0.0], [-3.921, -5.545, 1.96], [-7.841, -5.545, 1.96], [0.0, 0.0, 1.96], [-3.921, 0.0, 1.96], [-5.881, -9.703, 1.96], [-9.802, -9.703, 1.96], [-1.96, -4.158, 1.96], [-5.881, -4.158, 1.96], [-1.96, -2.772, 3.921], [-5.881, -2.772, 3.921], [-9.802, -8.317, 3.921], [-5.881, -8.317, 3.921], [-3.921, -6.931, 3.921], [-7.841, -6.931, 3.921], [-7.841, -1.386, 3.921], [-3.921, -1.386, 3.921], [0.003, -0.019, 5.91], [-3.929, 0.009, 5.854], [-7.851, -5.554, 5.894], [-3.915, -5.535, 5.881], [-1.955, -4.148, 5.9], [-5.89, -4.168, 5.89], [-9.807, -9.689, 5.91], [-5.874, -9.709, 5.862], [-3.945, -1.427, 7.759], [-5.859, -8.29, 7.787], [-3.906, -6.903, 7.848], [-7.85, -1.408, 7.894], [-7.834, -6.913, 7.879], [-5.896, -2.811, 7.876], [-9.802, -8.314, 7.902], [-1.98, -2.804, 7.904], [-3.935, 0.031, 9.63], [-5.882, -9.731, 9.675], [-7.834, -5.494, 9.85], [-7.838, -0.049, 9.889], [-3.951, -5.624, 9.887], [-9.82, -9.689, 9.894], [-2.002, -4.178, 9.911], [-5.831, -4.114, 9.912], [-3.741, -1.269, 11.57], [-6.057, -8.393, 11.642], [-7.91, -6.755, 11.851], [-4.044, -7.006, 11.87], [-7.802, -1.292, 11.974], [-5.749, -2.784, 11.978], [-9.892, -8.403, 11.967], [-1.97, -2.882, 11.98], [-6.592, -10.31, 13.014], [-3.889, -10.102, 14.024], [-7.79, -3.424, 14.059], [-3.872, -5.385, 14.234], [-7.981, -8.141, 14.267], [-3.837, -1.292, 14.438], [-5.208, -7.835, 15.764], [-9.159, -5.67, 15.853], [-1.211, -1.288, 15.95], [-9.272, -10.229, 16.032], [-5.313, -3.461, 16.053], [-6.596, -1.285, 17.805], [-6.5, -10.115, 17.682], [-10.532, -7.886, 17.65], [-6.577, -5.758, 17.667], [-2.594, -3.475, 17.731], [-3.968, -10.098, 19.471], [-7.9, -7.944, 19.416], [-3.969, -5.692, 19.443], [-7.882, -3.532, 19.482], [-3.923, -1.257, 19.462], [-5.28, -3.481, 21.21], [-1.334, -1.255, 21.214], [-9.179, -10.159, 21.206], [-5.297, -7.888, 21.202], [-9.203, -5.748, 21.2], [-6.591, -1.254, 22.987], [-6.572, -10.103, 22.972], [-10.517, -7.973, 22.964], [-6.622, -5.693, 22.97], [-2.673, -3.501, 22.943], [-3.969, -5.771, 24.658], [-7.977, -3.457, 24.69], [-3.91, -1.24, 24.674], [-4.01, -10.146, 24.772], [-7.93, -7.918, 24.728]]}, "structure_relaxed_in_r2scan": {"lattice_angstrom": [[-7.841, 0.0, 0.0], [-3.921, -11.089, 0.0], [-2.699, 0.149, 42.289]], "species": ["Sb", "Sb", "Sb", "Sb", "Sb", "Y", "Y", "Y", "Y", "Y", "Si", "Si", "Ge", "Si", "Si", "Ge", "Ge", "Ge", "Ge", "Ge", "Ge", "Si", "Si", "Ge", "Si", "Si", "Si", "Si", "Si", "Si", "Ge", "Ge", "Ge", "Ge", "Si", "Si", "Si", "Si", "Ge", "Ge", "Ge", "Ge", "Si", "Si", "Si", "Si", "Ge", "Ge", "Ge", "Ge", "Si", "Si", "Si", "Si", "Ge", "Ge", "Ge", "Ge", "Si", "Si", "Si", "Si", "Ge", "Ge", "Ge", "Ge", "Si", "Si", "Si", "Si", "Ge", "Ge", "Ge", "Ge", "Si", "Si", "Si", "Si", "Ge", "Ge", "Ge", "Ge", "Si", "Si", "Si", "Si", "Ge", "Ge", "Ge", "Ge", "Ge", "Si", "Ge", "Ge", "Ge", "Si", "Si", "Si", "Si", "Ge", "Si", "Si", "Si", "Ge", "Ge", "Ge", "Ge", "Si", "Ge", "Ge", "Ge", "Si", "Si", "Si", "Ge", "Y", "Y", "Y", "Y", "Y", "Sb", "Sb", "Sb", "Sb", "Sb", "Y", "Y", "Y", "Y", "Y", "Sb", "Sb", "Sb", "Sb", "Sb", "Y", "Y", "Y", "Y", "Y", "Sb", "Sb", "Sb", "Sb", "Sb", "Y", "Y", "Y", "Y", "Y"], "cartesian_positions_angstrom": [[-2.494, -3.66, -15.962], [-6.578, -5.854, -15.765], [-6.464, -10.376, -15.751], [-6.597, -1.36, -15.724], [-10.515, -7.982, -15.743], [-3.924, -1.648, -14.298], [-4.001, -5.583, -14.214], [-7.854, -8.236, -14.129], [-7.864, -3.614, -13.903], [-3.995, -9.932, -13.683], [-5.765, -2.814, -11.954], [-5.914, -8.31, -11.884], [-7.852, -1.323, -11.94], [-2.048, -2.794, -11.875], [-9.788, -8.442, -11.857], [-7.915, -6.697, -11.855], [-3.884, -6.972, -11.772], [-3.913, -1.186, -11.652], [-5.849, -4.147, -9.903], [-5.877, -9.679, -9.867], [-1.993, -4.138, -9.857], [-7.846, -0.039, -9.868], [-7.851, -5.501, -9.808], [-9.807, -9.702, -9.81], [-3.916, -5.584, -9.813], [-3.92, 0.044, -9.677], [-5.879, -2.784, -7.894], [-5.868, -8.317, -7.871], [-1.964, -2.786, -7.861], [-9.815, -8.312, -7.851], [-7.843, -1.393, -7.873], [-7.837, -6.93, -7.865], [-3.92, -6.915, -7.824], [-3.914, -1.402, -7.787], [-7.839, -5.554, -5.892], [-3.924, -5.533, -5.872], [-3.922, 0.008, -5.862], [0.0, -0.008, -5.898], [-9.802, -9.698, -5.887], [-5.875, -9.699, -5.896], [-5.884, -4.151, -5.902], [-1.953, -4.161, -5.888], [-5.881, -2.772, -3.921], [-1.96, -2.772, -3.921], [-5.881, -8.317, -3.921], [-9.802, -8.317, -3.921], [-7.841, -6.931, -3.921], [-3.921, -6.931, -3.921], [-3.921, -1.386, -3.921], [-7.841, -1.386, -3.921], [-3.921, 0.0, -1.96], [0.0, 0.0, -1.96], [-3.921, -5.545, -1.96], [-7.841, -5.545, -1.96], [-5.881, -4.158, -1.96], [-1.96, -4.158, -1.96], [-5.881, -9.703, -1.96], [-9.802, -9.703, -1.96], [-5.881, -8.317, 0.0], [-9.802, -8.317, 0.0], [-1.96, -2.772, 0.0], [-5.881, -2.772, 0.0], [-3.921, -1.386, 0.0], [-7.841, -1.386, 0.0], [-3.921, -6.931, 0.0], [-7.841, -6.931, 0.0], [-3.921, -5.545, 1.96], [-7.841, -5.545, 1.96], [0.0, 0.0, 1.96], [-3.921, 0.0, 1.96], [-5.881, -9.703, 1.96], [-9.802, -9.703, 1.96], [-1.96, -4.158, 1.96], [-5.881, -4.158, 1.96], [-1.96, -2.772, 3.921], [-5.881, -2.772, 3.921], [-9.802, -8.317, 3.921], [-5.881, -8.317, 3.921], [-3.921, -6.931, 3.921], [-7.841, -6.931, 3.921], [-7.841, -1.386, 3.921], [-3.921, -1.386, 3.921], [0.002, -0.013, 5.909], [-3.928, 0.011, 5.854], [-7.85, -5.554, 5.892], [-3.914, -5.534, 5.877], [-1.956, -4.15, 5.901], [-5.891, -4.17, 5.89], [-9.806, -9.69, 5.908], [-5.876, -9.709, 5.868], [-3.945, -1.417, 7.76], [-5.858, -8.291, 7.797], [-3.906, -6.909, 7.838], [-7.851, -1.407, 7.892], [-7.832, -6.917, 7.877], [-5.891, -2.8, 7.87], [-9.803, -8.318, 7.9], [-1.983, -2.794, 7.898], [-3.932, 0.036, 9.63], [-5.882, -9.724, 9.703], [-7.826, -5.484, 9.832], [-7.837, -0.05, 9.889], [-3.946, -5.622, 9.862], [-9.816, -9.686, 9.902], [-2.001, -4.181, 9.896], [-5.817, -4.111, 9.9], [-3.737, -1.288, 11.555], [-6.052, -8.36, 11.676], [-7.912, -6.696, 11.865], [-4.013, -7.007, 11.853], [-7.809, -1.305, 11.993], [-5.736, -2.768, 11.966], [-9.861, -8.387, 11.957], [-1.974, -2.902, 11.976], [-6.576, -10.343, 12.98], [-3.886, -10.061, 14.007], [-7.787, -3.448, 14.065], [-3.859, -5.351, 14.173], [-7.958, -8.139, 14.239], [-3.861, -1.312, 14.391], [-5.2, -7.822, 15.765], [-9.164, -5.686, 15.836], [-1.232, -1.286, 15.934], [-9.251, -10.226, 16.001], [-5.298, -3.468, 16.035], [-6.598, -1.275, 17.746], [-6.525, -10.127, 17.655], [-10.498, -7.902, 17.641], [-6.579, -5.738, 17.661], [-2.6, -3.472, 17.711], [-3.973, -10.108, 19.449], [-7.888, -7.941, 19.412], [-3.965, -5.703, 19.431], [-7.881, -3.525, 19.472], [-3.933, -1.262, 19.448], [-5.277, -3.487, 21.211], [-1.344, -1.258, 21.202], [-9.194, -10.153, 21.203], [-5.278, -7.9, 21.196], [-9.208, -5.734, 21.2], [-6.597, -1.255, 22.972], [-6.58, -10.108, 22.971], [-10.513, -7.966, 22.972], [-6.617, -5.706, 22.968], [-2.666, -3.501, 22.954], [-3.977, -5.76, 24.682], [-7.953, -3.462, 24.696], [-3.925, -1.246, 24.688], [-4.022, -10.148, 24.786], [-7.928, -7.922, 24.748]]}}, {"contact_face": "(110)", "contact_strains_percent": [3.1, 3.1], "area_angstrom2": 87.0, "formula": "Ge53Sb19Si52Y23", "electron_barrier_eV": 0.67, "hole_barrier_eV": 0.36, "interface_energy_J_per_m2": 0.91, "rough_electron_barriers_at_the_semiconductors_upper_and_lower_faces_from_the_field_in_its_middle_eV": [0.94, 0.4], "k_mesh": [4, 2, 1], "largest_force_eV_per_angstrom": 0.083, "relaxation_settled": true, "thickest_mixed_layer_angstrom": 2.8, "contact_atoms": 42, "contact_atoms_over_3.6_angstrom_from_the_semiconductors": 26, "structure_from_the_learned_potential": {"lattice_angstrom": [[7.841, 0.0, 0.0], [0.0, 11.089, 0.0], [3.657, -0.181, 41.044]], "species": ["Sb", "Y", "Sb", "Y", "Sb", "Y", "Sb", "Y", "Y", "Y", "Si", "Ge", "Si", "Y", "Si", "Ge", "Ge", "Si", "Ge", "Y", "Ge", "Ge", "Si", "Ge", "Ge", "Si", "Si", "Si", "Si", "Si", "Si", "Si", "Ge", "Ge", "Ge", "Ge", "Si", "Si", "Si", "Si", "Ge", "Ge", "Ge", "Ge", "Si", "Si", "Si", "Si", "Ge", "Ge", "Ge", "Ge", "Si", "Si", "Si", "Si", "Ge", "Ge", "Ge", "Ge", "Si", "Si", "Si", "Si", "Ge", "Ge", "Ge", "Ge", "Si", "Si", "Si", "Si", "Ge", "Ge", "Ge", "Ge", "Si", "Si", "Si", "Si", "Ge", "Ge", "Ge", "Ge", "Si", "Si", "Si", "Si", "Ge", "Ge", "Ge", "Ge", "Ge", "Si", "Ge", "Si", "Ge", "Ge", "Si", "Si", "Ge", "Si", "Ge", "Si", "Si", "Ge", "Ge", "Si", "Si", "Ge", "Ge", "Si", "Ge", "Si", "Ge", "Si", "Ge", "Sb", "Y", "Sb", "Sb", "Y", "Y", "Y", "Sb", "Y", "Y", "Sb", "Sb", "Y", "Y", "Y", "Sb", "Sb", "Sb", "Y", "Y", "Y", "Sb", "Sb", "Sb", "Y", "Y", "Y", "Sb", "Sb", "Sb"], "cartesian_positions_angstrom": [[2.14, 7.774, -16.168], [7.425, 5.836, -16.112], [4.675, 4.137, -16.044], [4.646, 9.937, -16.03], [7.261, 0.544, -15.966], [2.05, 2.252, -15.835], [5.858, 7.808, -14.255], [1.02, 9.741, -14.215], [3.234, 5.912, -13.929], [5.771, 2.404, -13.835], [3.425, 0.527, -13.712], [0.82, 3.894, -13.636], [2.759, 2.615, -12.518], [7.489, 6.239, -12.331], [1.902, 8.129, -11.911], [4.683, 4.265, -11.908], [3.675, 9.872, -11.884], [5.76, 8.615, -11.77], [7.8, 9.873, -11.666], [7.793, 3.044, -10.895], [5.833, 1.299, -10.013], [2.065, 1.444, -9.914], [3.977, 5.437, -9.933], [2.008, 6.891, -9.823], [5.782, 7.026, -9.814], [3.88, 11.048, -9.793], [0.049, 11.103, -9.674], [7.795, 5.615, -9.66], [5.854, 2.691, -7.957], [1.99, 2.797, -7.9], [1.987, 8.291, -7.846], [5.883, 8.368, -7.841], [3.956, 4.166, -7.886], [3.907, 9.713, -7.805], [7.81, 4.12, -7.784], [0.047, 9.691, -7.767], [0.008, 0.017, -5.854], [-0.012, 5.548, -5.865], [3.918, 0.026, -5.868], [3.934, 5.526, -5.902], [5.875, 6.941, -5.897], [5.887, 1.395, -5.909], [1.974, 6.91, -5.887], [1.962, 1.41, -5.904], [1.96, 2.772, -3.921], [1.96, 8.317, -3.921], [5.881, 2.772, -3.921], [5.881, 8.317, -3.921], [0.0, 9.703, -3.921], [0.0, 4.158, -3.921], [3.921, 9.703, -3.921], [3.921, 4.158, -3.921], [3.921, 5.545, -1.96], [3.921, 0.0, -1.96], [0.0, 5.545, -1.96], [0.0, 0.0, -1.96], [1.96, 1.386, -1.96], [1.96, 6.931, -1.96], [5.881, 1.386, -1.96], [5.881, 6.931, -1.96], [5.881, 8.317, 0.0], [5.881, 2.772, 0.0], [1.96, 8.317, 0.0], [1.96, 2.772, 0.0], [3.921, 4.158, 0.0], [3.921, 9.703, 0.0], [0.0, 4.158, 0.0], [0.0, 9.703, 0.0], [0.0, 0.0, 1.96], [0.0, 5.545, 1.96], [3.921, 0.0, 1.96], [3.921, 5.545, 1.96], [5.881, 6.931, 1.96], [5.881, 1.386, 1.96], [1.96, 6.931, 1.96], [1.96, 1.386, 1.96], [1.96, 2.772, 3.921], [1.96, 8.317, 3.921], [5.881, 2.772, 3.921], [5.881, 8.317, 3.921], [0.0, 9.703, 3.921], [0.0, 4.158, 3.921], [3.921, 9.703, 3.921], [3.921, 4.158, 3.921], [3.912, 5.542, 5.901], [3.915, -0.009, 5.878], [0.003, 5.544, 5.894], [-0.005, -0.006, 5.889], [1.959, 1.392, 5.881], [1.956, 6.928, 5.896], [5.877, 1.395, 5.866], [5.88, 6.921, 5.894], [3.904, 9.626, 7.794], [5.888, 2.848, 7.776], [7.83, 9.65, 7.829], [1.959, 2.796, 7.832], [3.906, 4.218, 7.914], [0.02, 4.218, 7.898], [5.874, 8.262, 7.892], [1.935, 8.254, 7.909], [5.892, 1.355, 9.595], [3.941, 11.083, 9.665], [1.945, 1.342, 9.728], [7.822, 11.069, 9.743], [3.894, 5.618, 9.931], [5.896, 6.941, 9.935], [1.917, 6.973, 9.988], [7.82, 5.479, 9.991], [5.812, 2.618, 11.568], [4.115, 9.874, 11.69], [3.841, 3.959, 11.66], [1.858, 2.606, 11.73], [7.773, 9.774, 11.765], [2.028, 8.573, 11.898], [7.749, 4.069, 11.983], [5.953, 8.19, 12.02], [4.833, 1.127, 13.209], [7.293, 0.121, 14.058], [7.02, 5.973, 14.2], [4.443, 4.244, 14.304], [1.834, 7.628, 14.282], [4.462, 9.417, 14.485], [2.086, 2.148, 14.488], [5.749, 2.086, 16.31], [0.453, 3.992, 16.353], [0.502, 9.469, 16.463], [3.073, 5.845, 16.467], [5.766, 7.616, 16.521], [3.12, 0.18, 16.571], [1.789, 2.136, 18.56], [4.459, 9.467, 18.654], [7.059, 5.768, 18.595], [4.437, 3.937, 18.516], [7.038, 0.27, 18.535], [1.803, 7.651, 18.63], [5.726, 2.1, 20.659], [0.505, 9.505, 20.772], [3.148, 5.788, 20.745], [0.528, 3.93, 20.703], [3.096, 0.275, 20.724], [5.748, 7.631, 20.752], [1.811, 2.116, 22.857], [4.381, 9.515, 22.836], [7.098, 5.755, 22.81], [4.492, 3.863, 22.87], [6.979, 0.326, 22.856], [1.813, 7.652, 22.95]]}, "structure_relaxed_in_r2scan": {"lattice_angstrom": [[7.841, 0.0, 0.0], [0.0, 11.089, 0.0], [3.664, -0.2, 41.063]], "species": ["Sb", "Y", "Sb", "Y", "Sb", "Y", "Sb", "Y", "Y", "Y", "Si", "Ge", "Si", "Y", "Si", "Ge", "Ge", "Si", "Ge", "Y", "Ge", "Ge", "Si", "Ge", "Ge", "Si", "Si", "Si", "Si", "Si", "Si", "Si", "Ge", "Ge", "Ge", "Ge", "Si", "Si", "Si", "Si", "Ge", "Ge", "Ge", "Ge", "Si", "Si", "Si", "Si", "Ge", "Ge", "Ge", "Ge", "Si", "Si", "Si", "Si", "Ge", "Ge", "Ge", "Ge", "Si", "Si", "Si", "Si", "Ge", "Ge", "Ge", "Ge", "Si", "Si", "Si", "Si", "Ge", "Ge", "Ge", "Ge", "Si", "Si", "Si", "Si", "Ge", "Ge", "Ge", "Ge", "Si", "Si", "Si", "Si", "Ge", "Ge", "Ge", "Ge", "Ge", "Si", "Ge", "Si", "Ge", "Ge", "Si", "Si", "Ge", "Si", "Ge", "Si", "Si", "Ge", "Ge", "Si", "Si", "Ge", "Ge", "Si", "Ge", "Si", "Ge", "Si", "Ge", "Sb", "Y", "Sb", "Sb", "Y", "Y", "Y", "Sb", "Y", "Y", "Sb", "Sb", "Y", "Y", "Y", "Sb", "Sb", "Sb", "Y", "Y", "Y", "Sb", "Sb", "Sb", "Y", "Y", "Y", "Sb", "Sb", "Sb"], "cartesian_positions_angstrom": [[2.102, 7.801, -16.158], [7.374, 5.892, -16.166], [4.696, 4.133, -16.06], [4.636, 9.888, -16.08], [7.249, 0.548, -15.988], [2.056, 2.269, -15.904], [5.862, 7.824, -14.242], [0.974, 9.777, -14.229], [3.248, 5.894, -14.0], [5.776, 2.4, -13.83], [3.428, 0.54, -13.711], [0.81, 3.906, -13.682], [2.749, 2.673, -12.618], [7.518, 6.249, -12.344], [1.897, 8.168, -11.88], [4.616, 4.29, -11.94], [3.681, 9.885, -11.894], [5.775, 8.627, -11.75], [7.813, 9.872, -11.645], [7.886, 3.048, -10.91], [5.862, 1.314, -10.03], [2.057, 1.413, -9.856], [3.96, 5.429, -9.921], [2.009, 6.904, -9.814], [5.772, 7.018, -9.828], [3.905, 11.059, -9.806], [0.05, 11.098, -9.65], [7.802, 5.629, -9.668], [5.851, 2.688, -7.963], [1.98, 2.789, -7.869], [2.0, 8.289, -7.836], [5.882, 8.357, -7.843], [3.945, 4.159, -7.877], [3.918, 9.718, -7.82], [7.798, 4.132, -7.79], [0.048, 9.672, -7.765], [0.006, 0.001, -5.855], [-0.01, 5.554, -5.858], [3.919, 0.021, -5.876], [3.936, 5.521, -5.894], [5.87, 6.938, -5.896], [5.888, 1.395, -5.913], [1.979, 6.907, -5.881], [1.954, 1.401, -5.89], [1.96, 2.772, -3.921], [1.96, 8.317, -3.921], [5.881, 2.772, -3.921], [5.881, 8.317, -3.921], [0.0, 9.703, -3.921], [0.0, 4.158, -3.921], [3.921, 9.703, -3.921], [3.921, 4.158, -3.921], [3.921, 5.545, -1.96], [3.921, 0.0, -1.96], [0.0, 5.545, -1.96], [0.0, 0.0, -1.96], [1.96, 1.386, -1.96], [1.96, 6.931, -1.96], [5.881, 1.386, -1.96], [5.881, 6.931, -1.96], [5.881, 8.317, 0.0], [5.881, 2.772, 0.0], [1.96, 8.317, 0.0], [1.96, 2.772, 0.0], [3.921, 4.158, 0.0], [3.921, 9.703, 0.0], [0.0, 4.158, 0.0], [0.0, 9.703, 0.0], [0.0, 0.0, 1.96], [0.0, 5.545, 1.96], [3.921, 0.0, 1.96], [3.921, 5.545, 1.96], [5.881, 6.931, 1.96], [5.881, 1.386, 1.96], [1.96, 6.931, 1.96], [1.96, 1.386, 1.96], [1.96, 2.772, 3.921], [1.96, 8.317, 3.921], [5.881, 2.772, 3.921], [5.881, 8.317, 3.921], [0.0, 9.703, 3.921], [0.0, 4.158, 3.921], [3.921, 9.703, 3.921], [3.921, 4.158, 3.921], [3.917, 5.543, 5.9], [3.917, -0.006, 5.876], [0.007, 5.542, 5.891], [0.002, 0.0, 5.888], [1.963, 1.394, 5.879], [1.959, 6.923, 5.893], [5.879, 1.397, 5.87], [5.883, 6.919, 5.891], [3.907, 9.63, 7.792], [5.897, 2.845, 7.783], [7.84, 9.652, 7.821], [1.967, 2.792, 7.832], [3.912, 4.212, 7.913], [0.03, 4.214, 7.894], [5.883, 8.272, 7.878], [1.941, 8.261, 7.898], [5.904, 1.355, 9.607], [3.951, 11.089, 9.653], [1.954, 1.344, 9.728], [7.834, 11.072, 9.735], [3.917, 5.63, 9.923], [5.916, 6.95, 9.91], [1.928, 6.98, 9.983], [7.829, 5.476, 9.976], [5.817, 2.613, 11.581], [4.162, 9.857, 11.667], [3.861, 3.964, 11.65], [1.876, 2.615, 11.716], [7.781, 9.773, 11.756], [2.045, 8.592, 11.9], [7.751, 4.07, 11.99], [5.976, 8.179, 12.009], [4.825, 1.074, 13.19], [7.293, 0.099, 14.055], [7.018, 5.966, 14.21], [4.418, 4.271, 14.283], [1.84, 7.634, 14.286], [4.445, 9.429, 14.486], [2.054, 2.142, 14.465], [5.718, 2.131, 16.275], [0.464, 3.985, 16.36], [0.518, 9.458, 16.482], [3.089, 5.836, 16.482], [5.763, 7.634, 16.51], [3.12, 0.201, 16.546], [1.783, 2.121, 18.562], [4.438, 9.472, 18.643], [7.051, 5.781, 18.582], [4.435, 3.932, 18.519], [7.022, 0.282, 18.508], [1.801, 7.648, 18.629], [5.733, 2.096, 20.666], [0.487, 9.524, 20.748], [3.151, 5.77, 20.735], [0.52, 3.941, 20.709], [3.101, 0.274, 20.724], [5.745, 7.633, 20.748], [1.806, 2.114, 22.849], [4.403, 9.527, 22.831], [7.072, 5.757, 22.832], [4.482, 3.876, 22.879], [6.988, 0.319, 22.868], [1.812, 7.665, 22.924]]}}], "notes_on_the_results": {"notes": ["at hole barriers under 0.13 eV the Fermi level is inside r²SCAN's own valence band, whose holes may hold the barrier up", "in 1 of its 2 cells the two crystals have mixed, so the interface isn't abrupt: the barrier there is that of the mixed layer found, and not of the contact's own crystal and face, and the interface energy includes the heat of that reaction, as far as this thin cell and short search let it go", "the search could add or remove atoms at the chemical potentials given, as if from a reservoir, and the interface energy includes what that gained; had the two crystals been their only source, with pure elements left over, the same cells would give 1.43 J/m², or less if those elements reacted in turn"]}, "run_times": ["structure search with the learned potential PET-MAD, 3 runs (147 to 188 atoms): 611 to 728 s each on 16 vCPUs (AMD EPYC).", "r²SCAN relaxation in our DFT code, 2 runs (147 to 150 atoms): 146 to 173 s each on 16 vCPUs (AMD EPYC).", "r²SCAN single point in our DFT code (150 atoms): 494 s on 16 vCPUs (AMD EPYC).", "r²SCAN single point in our DFT code (147 atoms): 104 s on 16 vCPUs (AMD EPYC)."]}